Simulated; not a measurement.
{"formula": "Mg3PtAu", "space_group": "Fmmm", "property": "relaxed structure and formation energy", "method": {"name": "r²SCAN", "program": "dft", "known_error": "On alloys and other crystals with few anions or none in our tests, it missed measured formation enthalpies by 0.05 eV per atom and volumes by 1.5% on average. Its competing phases and elements may have used any of our builds. Put on one zero, their energies agreed within 0.13 meV per atom in nine of ten, but about one magnetic run in fifty ended in another state."}, "notes": ["A learned potential took the relaxation's first steps, and DFT finished it. No distortion of lower symmetry was looked for, except any that an order of spins or orbitals brings, so the crystal may be unstable against one.", "The values with spin–orbit coupling rest on a further run, with no atom moved. All the others leave it out.", "The hull is built from a list of measured and predicted phases of these elements, in the same method. Most of those were relaxed by a learned potential and then loosely by DFT, which in a few left the potential's cell as it was.", "In our tests the cohesive energies of 22 transition metals missed by 0.4 eV per atom on average, and a compound carries its elements' errors in proportion.", "The states at the Fermi level are averaged over about 0.1 eV.", "A label such as Mg1 counts that element's sites, in the structure's order.", "The formation energy is relative to hcp Mg, fcc Pt and fcc Au.", "Our list of phases has no other structure of this formula, so none was compared."], "caution": "Some of these results are doubtful; see the notes after them.", "structure": {"cell": {"a": 5.741, "b": 8.632, "c": 14.903}, "sites": [["Mg", "8i", 0, 0, 0.1937], ["Mg", "16m", 0, 0.1919, 0.3977], ["Pt", "8f", 0.25, 0.25, 0.25], ["Au", "8g", 0.2307, 0, 0]], "relaxed_in": "r²SCAN", "before_relaxation": {"source": "a calculated one from the Alexandria database", "space_group": "Fmmm", "cell": {"a": 5.794, "b": 8.69, "c": 15.096}, "sites": [["Mg", "8i", 0, 0, 0.1942], ["Mg", "16m", 0, 0.191, 0.3972], ["Pt", "8f", 0.25, 0.25, 0.25], ["Au", "8g", 0.2308, 0, 0]]}}, "values": {"formation_energy_eV_per_atom": -0.65, "energy_above_hull_meV_per_atom": 37, "cohesive_energy_eV_per_atom": 3.5, "band_gap_eV": 0.0, "states_at_fermi_level_per_eV_per_atom": 0.34, "unenhanced_sommerfeld_coefficient_mJ_per_K2_per_mol_of_atoms": 0.81, "density_g_per_cm3": 8.36, "volume_Å3_per_atom": 18.46, "magnetic_order": "none", "formation_energy_with_spin_orbit_eV_per_atom": -0.644, "band_gap_with_spin_orbit_eV": 0.0, "states_at_fermi_level_with_spin_orbit_per_eV_per_atom": 0.36, "dimensions_of_bonding": 3, "is_polar": false, "nearest_neighbours_Å": {"Au–Au": 2.65, "Mg–Pt": 2.68}, "neighbours": {"Mg1": "4 Pt at 2.72 Å, 6 Mg (2 at 2.99, 2 at 3.32 and 2 at 3.46 Å) and 2 Au at 3.18 Å", "Mg2": "2 Pt at 2.68 Å, 4 Au (2 at 2.73 and 2 at 3.34 Å) and 6 Mg at 2.99 to 3.46 Å", "Pt": "8 Mg (4 at 2.68 and 4 at 2.72 Å) and 2 Pt at 2.87 Å", "Au": "1 Au at 2.65 Å and 10 Mg (4 at 2.73, 2 at 3.18 and 4 at 3.34 Å) [1 more Au at 3.09 Å]"}, "lowest_mixture_of_other_formulas": [{"formula": "Mg3Pt2", "space_group": "C2/c", "share_of_atoms": 0.5, "formation_energy_eV_per_atom": -0.82, "structure_is_from": "our own calculations"}, {"formula": "Mg5Au3", "space_group": "I4/mcm", "share_of_atoms": 0.4, "formation_energy_eV_per_atom": -0.542, "structure_is_from": "Alexandria"}, {"formula": "MgAu", "space_group": "Pm-3m", "share_of_atoms": 0.1, "formation_energy_eV_per_atom": -0.61, "structure_is_from": "the Materials Project"}], "energy_above_that_mixture_meV_per_atom": 37}, "notes_on_the_results": {"notes": ["In a separate calculation of its elastic constants at 0 K, a strain lowered the structure's energy, so it came out mechanically unstable. These values are for it undistorted.", "No lower state came from starting with parallel spins."]}, "run_times": {"relaxation_and_ground_state": ["The learned potential PET-MAD, first guess at the structure, which DFT may not use (10 atoms): 15 s on 4 vCPUs (AMD EPYC).", "r²SCAN single point, 5 runs (10 atoms): from 10 s (189 k-points, light settings) to 24 s (480 k-points) on 4 vCPUs (AMD EPYC), summing to 81 s.", "r²SCAN relaxation, 2 runs (10 atoms, 5 steps): 8 s (245 k-points) and 15 s (480 k-points) on 16 vCPUs (AMD EPYC).", "r²SCAN single point with band energies (10 atoms, 240 k-points, bands at 206 k-points): 10 s on 16 vCPUs (AMD EPYC).", "r²SCAN single point with density of states (10 atoms, 96 k-points, 768-point k-mesh for the density of states): 10 s on 16 vCPUs (AMD EPYC).", "r²SCAN+SOC single point with density of states (10 atoms, 96 k-points, 768-point k-mesh for the density of states): 24 s on 16 vCPUs (AMD EPYC).", "Together these used 24 vCPU-minutes."]}}